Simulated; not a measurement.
{"formula": "TbCu3Fe4O12", "space_group": "Im-3", "property": "infrared spectrum", "method": {"name": "r²SCAN+U (U = 2.5 eV on Fe), from the harmonic vibrations at Γ and the Born charges, with those charges from Berry phases, and with the electronic permittivity in PBEsol+U (U = 3.5 eV on Fe)", "program": "our DFT code", "known_error": "In our tests of r²SCAN on 200 measured infrared and Raman lines of 41 crystals, half of the frequencies were within 1.6% and nine in ten within 7%, soft ones worst, but no intensity was compared with a measurement; none of those tests used our PAW files with 4f in the core or was on a magnet."}, "notes": ["By symmetry, the optical modes are 2Ag + 2Eg + 4Tg, seen in Raman spectra alone; 11Tu, seen in infrared spectra alone; and 2Au + 2Eu, seen in neither.", "Only a few kinds of bond are examined in naming a mode's motion, so it may also stretch others.", "The lines are at their harmonic, transverse frequencies. Stability away from Γ wasn't calculated. Intensities are areas, averaged over directions and for a mole of the formula as it's written. A relative one has the largest as 100, and is null where symmetry forbids the line. Only the main shares of the kinetic energy are given.", "The remaining notes are on the crystal's structure and ground state.", "The measured crystal that matches it was made under high pressure, and may be only metastable at normal pressure.", "Tb is calculated as trivalent, with its 4f electrons held in the core, so their moment and levels are left out. Its PAW file is pslibrary's, regenerated with an added f projector that was set by agreement with VASP.", "r²SCAN binds monovalent Cu in oxides too weakly against divalent Cu and the metal, by about 0.1 eV for each Cu atom in our test against measurement. So it makes Cu₂O unstable against CuO and Cu, though the real one is stable. Tb's filled 4f level can really lie above the anions' bands, and narrow the gap greatly.", "In our tests on oxides, the gap in r²SCAN with a U missed measured ones by 0.5 eV on average, and was about as often too wide as too narrow.", "r²SCAN+U can choose the wrong magnetic order, or give one to a crystal that really has none."], "caution": "Some of these results are doubtful; see the notes after them.", "structure": {"cell": {"a": 7.367}, "sites": [["Tb", "2a", 0, 0, 0], ["Cu", "6b", 0, 0.5, 0.5], ["Fe", "8c", 0.25, 0.25, 0.25], ["O", "24g", 0, 0.1649, 0.3086]], "relaxed_in": "r²SCAN+U (U = 2.5 eV on Fe)", "starting_structure": "a measured one from the Crystallography Open Database"}, "values": {"infrared_active_lines": 11, "strongest_line_cm-1": 497, "its_intensity_km_per_mol": 11640, "total_intensity_km_per_mol": 19369, "highest_polar_longitudinal_frequency_cm-1": 610, "lines": [{"frequency_cm-1": 69, "symmetry": "Tu", "relative_intensity": 4, "raman_active": false, "kinetic_energy": "Tb 66%"}, {"frequency_cm-1": 151, "symmetry": "Tu", "relative_intensity": 1, "raman_active": false, "kinetic_energy": "Cu 60%, Fe 23%, O 16%"}, {"frequency_cm-1": 164, "symmetry": "Eu", "relative_intensity": null, "raman_active": false, "kinetic_energy": "Fe 92%"}, {"frequency_cm-1": 174, "symmetry": "Tu", "relative_intensity": 0, "raman_active": false, "kinetic_energy": "Cu 57%, O 28%"}, {"frequency_cm-1": 208, "symmetry": "Au", "relative_intensity": null, "raman_active": false, "kinetic_energy": "Fe 89%"}, {"frequency_cm-1": 232, "symmetry": "Tg", "relative_intensity": null, "raman_active": true, "kinetic_energy": "O 100%"}, {"frequency_cm-1": 233, "symmetry": "Tu", "relative_intensity": 7, "raman_active": false, "kinetic_energy": "Fe 54%, Cu 39%"}, {"frequency_cm-1": 278, "symmetry": "Tu", "relative_intensity": 30, "raman_active": false, "kinetic_energy": "O 53%, Fe 40%"}, {"frequency_cm-1": 310, "symmetry": "Tu", "relative_intensity": 0, "raman_active": false, "kinetic_energy": "Fe 73%, O 22%"}, {"frequency_cm-1": 335, "symmetry": "Tu", "relative_intensity": 5, "raman_active": false, "kinetic_energy": "Fe 41%, O 33%, Cu 26%"}, {"frequency_cm-1": 342, "symmetry": "Eg", "relative_intensity": null, "raman_active": true, "kinetic_energy": "O 100%"}, {"frequency_cm-1": 418, "symmetry": "Tu", "relative_intensity": 14, "raman_active": false, "kinetic_energy": "O 55%, Cu 33%"}, {"frequency_cm-1": 440, "symmetry": "Tg", "relative_intensity": null, "raman_active": true, "kinetic_energy": "O 100%"}, {"frequency_cm-1": 459, "symmetry": "Ag", "relative_intensity": null, "raman_active": true, "kinetic_energy": "O 100%"}, {"frequency_cm-1": 483, "symmetry": "Tg", "relative_intensity": null, "raman_active": true, "kinetic_energy": "O 100%", "motion": "stretches Cu–O"}, {"frequency_cm-1": 494, "symmetry": "Au", "relative_intensity": null, "raman_active": false, "kinetic_energy": "O 89%"}, {"frequency_cm-1": 497, "symmetry": "Tu", "relative_intensity": 100, "raman_active": false, "kinetic_energy": "O 86%"}, {"frequency_cm-1": 517, "symmetry": "Eu", "relative_intensity": null, "raman_active": false, "kinetic_energy": "O 92%"}, {"frequency_cm-1": 568, "symmetry": "Ag", "relative_intensity": null, "raman_active": true, "kinetic_energy": "O 100%", "motion": "stretches Cu–O"}, {"frequency_cm-1": 589, "symmetry": "Tu", "relative_intensity": 4, "raman_active": false, "kinetic_energy": "O 76%, Cu 23%", "motion": "stretches Cu–O"}, {"frequency_cm-1": 594, "symmetry": "Tg", "relative_intensity": null, "raman_active": true, "kinetic_energy": "O 100%"}, {"frequency_cm-1": 603, "symmetry": "Eg", "relative_intensity": null, "raman_active": true, "kinetic_energy": "O 100%", "motion": "stretches Cu–O"}, {"frequency_cm-1": 608, "symmetry": "Tu", "relative_intensity": 0, "raman_active": false, "kinetic_energy": "O 88%", "motion": "stretches Cu–O"}]}, "ground_state": {"method": "r²SCAN+U", "program": "our DFT code", "energy_above_hull_meV_per_atom": 19, "magnetic_order_without_4f_moments": "antiferromagnetic"}, "notes_on_the_results": {"notes": ["HSE06 gave no electronic permittivity. The response to a field didn't converge with the k-points of our usual mesh, and no finer one was run. So PBEsol stood in for HSE06, with a U of 3.5 eV on Fe. In our tests PBEsol+U's value was 8 to 34% above HSE06's in seven magnets, and 81% in one with a narrow gap, so it doesn't compare well with another crystal's in HSE06.", "The Born charges, as means over directions and each element's atoms, are 4.28 for Tb, 2.01 for Cu, 4.55 for Fe and −2.37 for O. A line's dipole needn't follow from the mean Born charges, since their principal values run from 1.23 to 3.34 for Cu and from −3.07 to −1.22 for O. A flat surface's strongest phonon polariton, at which the permittivity is −1, lies at 561 cm⁻¹."]}, "run_times": {"this_property": ["Our DFT code, r²SCAN+U finite-difference Γ-point phonons with their ground state (40 atoms, 54 k-points, spin-polarised): 20 min on 16 vCPUs (AMD EPYC).", "Our DFT code, r²SCAN+U single point with Berry-phase polarisation, 9 runs (40 atoms, 5×5×5 k-mesh, spin-polarised): 25 s to 4.0 min each on 16 vCPUs (AMD EPYC), summing to 24 min.", "Our DFT code, HSE06 single point (40 atoms, 3×3×3 k-mesh, spin-polarised): 5.3 min on 16 vCPUs (AMD EPYC).", "Our DFT code, HSE06 DFPT permittivity and Born charges with their ground state (40 atoms, 3×3×3 k-mesh, spin-polarised): 37 min on 32 vCPUs (Intel Xeon).", "Our DFT code, PBEsol+U single point (40 atoms, 3×3×3 k-mesh, spin-polarised): 20 s on 4 vCPUs (AMD EPYC).", "Our DFT code, PBEsol+U single point (40 atoms, 5×5×5 k-mesh, spin-polarised): 15 s on 16 vCPUs (AMD EPYC).", "Our DFT code, PBEsol+U single point with band energies, 2 runs (40 atoms, 5×5×5 k-mesh, spin-polarised): 20 s (bands at 12 k-points) and 32 s (bands at 32 k-points) on 16 vCPUs (AMD EPYC).", "Our DFT code, PBEsol+U DFPT permittivity and Born charges with their ground state (40 atoms, 5×5×5 k-mesh, 8×8×8 k-mesh for the field's response in a reduced basis, spin-polarised): 7.9 min on 32 vCPUs (AMD EPYC).", "Together these used 37 vCPU-hours."]}}